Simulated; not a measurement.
{"formula": "Y6Co2Te", "space_group": "Immm", "property": "plasma frequency and Fermi velocity", "method": {"name": "r²SCAN", "program": "The DFT code and BoltzTraP2 26.3.1", "known_error": "In our tests on 28 metals, its plasma frequencies missed the measured ones by 13% in the median and were mostly too high, most of all in the magnets Fe and FeSn, at 1.7 and 2.6 times the measured."}, "notes": ["BoltzTraP2 interpolated the bands from 1530 irreducible k-points. The sums over the Fermi surface are at 300 K, without spin–orbit coupling. The plasma frequency is Drude's, unscreened. All electrons are taken to have one mean free path λ, which isn't calculated. Correlations that make electrons heavier are left out.", "These are the figures of the magnetic order that is given, and can change much with that order.", "The remaining notes are on the crystal's structure and ground state.", "r²SCAN can give a metal moments that are too large, or that the real one lacks, and can choose the wrong order."], "values": {"plasma_frequency_eV": 1.32, "rms_fermi_velocity_1e5_m_per_s": 1.86, "resistivity_times_mean_free_path_1e-16_ohm_m2": 57.6, "lowest_plasma_frequency_eV": 1.2, "highest_plasma_frequency_eV": 1.45, "resistivity_times_mean_free_path_along_best_axis_1e-16_ohm_m2": 47.5, "resistivity_times_mean_free_path_along_worst_axis_1e-16_ohm_m2": 66.4, "spin_polarisation_of_current_percent": 36}, "structure": {"cell": {"a": 9.448, "b": 9.712, "c": 10.186}, "sites": [["Y", "8l", 0, 0.2975, 0.2326], ["Y", "8m", 0.1783, 0, 0.1732], ["Y", "8n", 0.2855, 0.3192, 0], ["Co", "4g", 0, 0.1619, 0], ["Co", "4i", 0, 0, 0.391], ["Te", "2b", 0, 0.5, 0.5], ["Te", "2d", 0.5, 0, 0.5]], "relaxed_in": "r²SCAN", "starting_structure": "a calculated one from the Alexandria database"}, "ground_state": {"method": "r²SCAN", "program": "dft", "energy_above_hull_meV_per_atom": 98, "magnetic_order": "ferrimagnetic"}, "notes_on_the_results": {"notes": ["The plasma frequency is 1.45 eV along a, 1.30 along c and 1.20 along b, with a root mean square of 1.32.", "The resistivity times λ is 47.5 × 10⁻¹⁶ Ω m² along a, 62.8 along c and 66.4 along b, with a harmonic mean of 57.6.", "The mean plasma frequency is 0.75 eV for the spin of the positive moments and 1.09 eV for the spin of the negative moments, which add in squares. In these sums the two spins have 0.20 and 0.30 states per eV and atom, with root-mean-square velocities of 1.67 and 1.98 × 10⁵ m/s. With one relaxation time, the current's spin polarisation is 36%, in favour of the spin of the negative moments."]}, "run_times": {"this_property": ["r²SCAN single point with band energies, 13 runs (18 atoms, 192 k-points, spin-polarised): from 32 s (bands at 89 k-points) to 5.6 min (bands at 320 k-points) on 16 vCPUs, summing to 32 min.", "BoltzTraP2, band interpolation and Boltzmann transport, 5 runs (18 atoms, 20 bands): from 7 s (89 irreducible k-points) to 35 s (1,530 irreducible k-points) on 4 vCPUs (AMD EPYC), summing to 71 s.", "Together these used 8.6 vCPU-hours."]}}